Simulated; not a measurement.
{"material": "amorphous Si₆₀La₄₀ oxide", "nominal_atomic_percent": {"La": 14.29, "O": 64.29, "Si": 21.43}, "how_its_cells_were_made": "The learned potential PET-MAD-S 1.6 cooled 6 melts of about 98 atoms (starting temperature 3800 to 4300 K) at 83 to 94 K/ps, with its pressure corrected to DFT's, to 45% of their starting temperature, and then to 300 K in a few ps. VASP, in r²SCAN+rVV10 without spin, then relaxed each glass's atoms and volume at 0 K. Springs kept the hot anions from pairing. So fast a quench leaves more disorder than a real glass has, and the composition may really crystallise or unmix.", "cell": "Number 2 of 6. One cell's values scatter about the glass's.", "atoms_in_the_cell": {"La": 14, "O": 63, "Si": 21}, "structure": {"method": "A learned potential's quench, last relaxed in r²SCAN+rVV10 by our DFT code.", "cubic_cell_side_angstrom": 11.076, "positions_angstrom": {"La": [[7.68, 5.85, 7.34], [6.9, 10.3, 2.64], [3.39, 4.46, 3.22], [2.08, 7.87, 5.06], [9.36, 8.23, 11.02], [2.97, 0.47, 3.55], [3.97, 4.71, 10.42], [6.41, 3.01, 1.69], [10.06, 5.74, 4.12], [3.04, 3.12, 6.79], [5.76, 8.79, 10.42], [2.4, 0.97, 10.04], [6.82, 1.81, 8.9], [5.38, 9.38, 6.28]], "O": [[3.93, 7.09, 9.89], [4.38, 9.13, 8.44], [2.19, 5.51, 0.88], [10.11, 9.11, 8.75], [9.31, 9.7, 6.42], [1.93, 2.59, 2.55], [5.76, 6.97, 6.52], [5.65, 1.78, 6.86], [8.33, 3.56, 8.43], [10.91, 4.14, 1.81], [3.7, 5.68, 5.27], [4.71, 1.95, 10.42], [4.12, 8.89, 4.14], [10.92, 4.79, 10.22], [8.68, 4.53, 0.49], [6.04, 4.71, 3.21], [5.0, 9.1, 1.66], [1.71, 8.35, 8.81], [4.36, 3.79, 1.35], [10.74, 9.59, 1.74], [7.35, 9.29, 4.79], [1.14, 6.61, 3.14], [5.27, 0.2, 4.69], [5.99, 7.34, 3.25], [6.43, 4.12, 10.35], [9.39, 2.73, 3.79], [0.99, 10.74, 7.92], [8.13, 4.46, 5.36], [10.1, 4.75, 7.07], [1.99, 10.97, 1.41], [1.31, 5.0, 8.23], [3.51, 6.98, 2.45], [9.87, 8.58, 4.06], [2.87, 9.82, 6.25], [7.66, 8.96, 0.92], [9.26, 2.29, 6.36], [10.7, 1.55, 1.8], [2.45, 3.25, 9.26], [10.37, 6.55, 1.0], [10.99, 2.75, 8.49], [9.7, 0.03, 3.64], [0.97, 2.7, 11.01], [3.17, 0.94, 7.84], [7.46, 8.92, 8.25], [6.53, 6.03, 0.99], [1.22, 4.22, 5.69], [8.06, 1.24, 2.04], [7.84, 6.47, 9.83], [4.34, 2.59, 4.64], [5.12, 0.9, 1.8], [6.53, 0.12, 10.74], [7.06, 2.09, 4.64], [8.32, 6.16, 2.9], [1.75, 8.24, 0.99], [8.52, 0.28, 8.44], [1.12, 9.86, 3.9], [0.65, 10.02, 10.46], [4.03, 10.55, 10.74], [1.91, 1.12, 5.64], [8.72, 7.15, 5.78], [3.27, 7.09, 7.26], [0.44, 6.68, 6.14], [4.69, 4.8, 7.64]], "Si": [[9.68, 3.24, 7.63], [8.74, 8.67, 5.29], [4.43, 6.05, 6.65], [0.69, 2.75, 1.54], [9.46, 1.42, 2.8], [5.59, 1.69, 5.25], [4.63, 8.1, 2.83], [7.41, 5.31, 10.85], [8.76, 9.86, 7.95], [8.41, 2.91, 5.1], [1.13, 9.73, 0.96], [0.87, 3.78, 9.43], [0.61, 9.51, 8.89], [5.07, 0.6, 0.19], [1.97, 6.82, 1.75], [2.22, 0.08, 6.84], [10.26, 5.02, 0.6], [3.31, 7.94, 8.66], [6.75, 6.04, 2.67], [10.69, 9.82, 3.38], [0.59, 5.22, 6.79]]}}, "density": {"method": "The volume that VASP's r²SCAN+rVV10 gave after the learned potential's quench.", "known_error": "It was 4% from the measured density (root mean square) in 45 oxide glasses and dense films.", "g_per_cm3": 4.33}, "thermal_conductivity": {"method": "Calculated by the harmonic theory of Allen and Feldman, in r²SCAN+rVV10 without spin, by our plane-wave PAW DFT code. That relaxed the cell's atoms again at its volume, to 0.003 eV/Å, and found its force constants by perturbation theory, at 500 eV and Γ. They were interpolated to 4×4×4 wavevectors, with the long-ranged forces of the Born charges. A mode's diffusivity sums its couplings to the others by the heat flux, and we gave that sum's delta function a Gaussian's standard deviation of 1.3 meV, which is four spacings of the lower half of the modes. The modes have Bose–Einstein statistics, and the structure is frozen at every temperature. Anharmonicity, the long free paths of sound waves, any electrons' heat and a film's interfaces are left out.", "known_error": "It usually reads low, and it failed its check on films. For about 55 bulk oxide glasses at room temperature, it gave a median 0.8 of the measured value, and 0.65 to 1.1 for eight in ten. About a quarter of those were measured as diffusivities, which we multiplied by our own heat capacities. For 19 oxide and nitride films the median was 0.8 too, but that range was 0.5 to 1.6, and it predicted the changes between one laboratory's films no better than assuming none. In–Zn and In–Ga–Zn oxides read 0.45 to 0.75, and no oxide of Hf or Zr could be checked. Other temperatures are nearly unchecked, and the cold values can be much lower still, as Si₃N₄'s was at 100 K.", "cautions": ["Some of these results are doubtful; see the notes after them."], "at_300_k_w_per_m_k": 0.681, "along_x_y_and_z_at_300_k_w_per_m_k": [0.702, 0.625, 0.717], "by_temperature_w_per_m_k": {"100 K": 0.385, "150 K": 0.5, "200 K": 0.58, "250 K": 0.638, "300 K": 0.681, "400 K": 0.741, "500 K": 0.779, "600 K": 0.803}, "notes_on_the_results": {"cautions": ["In this cell, some interpolated modes away from Γ are imaginary, and are left out."]}}, "dielectric_response": {"method": "Perturbation theory in r²SCAN+rVV10 by our DFT code, on a shifted 2×2×2 mesh, with the ions' part from the harmonic modes at Γ. One soft mode can dominate that part in a cell.", "known_error": "These weren't themselves checked against measurements. In 356 oxide cells both constants were a median 2% above those of a method in VASP, whose static constant erred by about 25% against measured oxides. That one was 1.6 to 1.8 times too high for five of nine films with much La or Zr, and only 0.4 to 0.6 of the four highest measured constants, those of Nb₂O₅, SrTa₂O₆, LaLuO₃ and a bismuth borate.", "electronic_dielectric_constant": 3.13, "static_dielectric_constant": 14.7, "mean_born_charges_e": {"La": 4.02, "O": -1.98, "Si": 3.25}}, "run_times": ["r²SCAN+rVV10 relaxation, perturbation theory with a field and Allen–Feldman sums in our DFT code (98 atoms): 461 s on 16 vCPUs (AMD EPYC)."]}